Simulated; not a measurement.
{"formula": "CoAu2F8", "space_group": "C2/m", "property": "orbital make-up of the electronic states", "method": {"name": "r²SCAN+U+rVV10 (U = 2.3 eV on Co), with Löwdin's projections of the states", "program": "our DFT code", "known_error": "In our tests on eleven compounds of Cr to Ni, VASP's U, which acts on other orbitals than our DFT code's, gave the d states 1 to 9 points more of the valence edge, in one made the lowest empty state another band's, and moved the d states' centre up by up to 0.4 eV and the anion's p down by up to 0.6 in the five where those were compared, while another choice of orbitals often changes a share by 10 to 60% of itself."}, "notes": ["Our DFT code projects the states on free atoms' orbitals, made orthogonal by Löwdin's method, and our own script averages over energy, so counts and shares are approximate.", "A shell's centre is the mean energy of the middle 80% of its filled states, over all its element's atoms, and its marks are the means around their 10% and 90% points. Its count includes its share of the bonds, so a formally empty shell has one too.", "What a shell has below the lowest energy that is counted, as in the 2s bands of N, O and F, is left out, so its count can be short.", "Energies are from the Fermi level, and states are counted down to −12 eV. A shell may have gaps between its marks, so its centre is a mean and needn't be a level. Weight in a distant band can pull a mark far out, and the centre too.", "The U lowers the filled states of the shell that it acts on and raises the empty ones, so these figures depend on its size.", "Densities of states are of both spins, and are converged to about 5%, except beside narrow peaks and in dips. Those at the Fermi level are averaged over about 0.1 eV, so beside a steep edge they take in its tail.", "The rest of the states lies in shells that aren't named, such as most elements' outer s, or in no orbital, as between the atoms. Most metals' empty p shells aren't projected on, so their neighbours' counts and shares take in part of that weight.", "These states are calculated without spin–orbit coupling, which would split Au 5d.", "The remaining notes are on the crystal's structure and ground state.", "r²SCAN+U+rVV10 can choose the wrong magnetic order, or give one to a crystal that really has none."], "caution": "The crystal's structure or ground state is in some doubt; see the notes after the results.", "values": {"filled_shells": {"Co 3d": {"electrons_per_atom": 6.7, "centre_eV": -5.51, "lower_mark_eV": -7.8, "upper_mark_eV": -2.3}, "Au 5d": {"electrons_per_atom": 8.9, "centre_eV": -3.21, "lower_mark_eV": -6.5, "upper_mark_eV": -1.3}, "F 2p": {"electrons_per_atom": 5.6, "centre_eV": -3.97, "lower_mark_eV": -6.7, "upper_mark_eV": -1.7}}, "states_at_the_fermi_level_per_eV_per_atom": 0.15, "mean_states_per_eV_per_atom_in_ranges_from_the_fermi_level": {"−1.5 to 0 eV": 0.4, "−0.3 to 0 eV": 0.14, "0 to 0.3 eV": 0.15, "0 to 1.5 eV": 0.26}, "shares_at_the_fermi_level_percent": {"Au 5d": 55, "F 2p": 31, "Co 3d": 2, "the rest": 12}, "states_at_the_fermi_level_per_eV_per_atom_of_its_element": {"Co 3d": 0.035, "Au 5d": 0.44, "F 2p": 0.062}}, "structure": {"cell": {"a": 10.289, "b": 6.798, "c": 4.195, "beta": 105.75}, "sites": [["Co", "2a", 0, 0, 0], ["Au", "4i", 0.3633, 0, 0.7558], ["F", "4i", 0.1079, 0, 0.7382], ["F", "4i", 0.3676, 0, 0.2625], ["F", "8j", 0.1296, 0.2111, 0.2492]], "relaxed_in": "r²SCAN+U+rVV10 (U = 2.3 eV on Co)", "starting_structure": "a calculated one from the Alexandria database"}, "ground_state": {"method": "r²SCAN+U+rVV10", "program": "our DFT code", "energy_above_hull_meV_per_atom": 131, "magnetic_order": "ferromagnetic", "kind_of_order_is_decided_in_this_method": false}, "notes_on_the_results": {"notes": ["Within 1.5 eV of the Fermi level the density of states, per eV and atom and averaged over about 0.1 eV, is highest (1.68) at the lower end of that range. Within 1.5 eV of the Fermi level it is lowest (0.072) at −0.45 eV.", "The remaining notes are on the crystal's structure and ground state.", "The crystal lies 131 meV per atom above another structure of this formula, one built by analogy with a form of NiAu₂F₈, in space group P2_1/c.", "The magnetic order is undecided, since the lowest states are too close to rank with confidence.", "The electrons with a U may settle in several states, and this is the lowest that a search found in this cell.", "The crystal comes out as a metal with its U, which suits insulators: a U favours moments, and an order of charges or orbitals that would open a gap can be missed."]}, "run_times": {"this_property": ["Our DFT code, r²SCAN+U+rVV10 single point with density of states (11 atoms, 441 k-points, 2,304-point k-mesh for the density of states, spin-polarised): 65 s on 16 vCPUs (AMD EPYC)."]}}